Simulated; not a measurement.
{"formula": "Co2VTe3", "space_group": "P2_1/m", "property": "Bader charges", "method": {"name": "r²SCAN+rVV10, with Bader's analysis of the density", "program": "our DFT code", "known_error": "In our tests on over 100 crystals, our DFT code's and VASP's mean charges of an element differed by 0.01 e in the median, and by about 0.3 e at most, in perchlorates, where our DFT code's match a calculation with all the electrons."}, "notes": ["Sites are numbered by element in the order of the structure's list, and are given only where an element's atoms differ by 0.05 e or more.", "A Bader charge is not an oxidation state: in a salt it's usually smaller, and in an alloy it also counts how the atoms share the space.", "Our own script averages the atoms' charges, and gives any maximum of the density on a bond between two like atoms of a non-metal or metalloid to those atoms.", "Electrons between the atoms, as in an electride, count as an atom's unless the density has a maximum there.", "The values leave out spin–orbit coupling.", "The remaining notes are on the crystal's structure and ground state.", "r²SCAN+rVV10 can give a metal moments that are too large, or that the real one lacks, and can choose the wrong order.", "r²SCAN puts the magnetic metals Cr, Fe and Co too low in energy beside many of their compounds, so this crystal's energy above the hull may be too high."], "caution": "The crystal's structure or ground state is in some doubt; see the notes after the results.", "values": {"mean_charges_e": {"Co": -0.09, "V": 1.11, "Te": -0.31}, "charges_of_unlike_sites_e": {"Te1": -0.17, "Te2": -0.46, "Te3": -0.3}, "mean_basin_volumes_Å3": {"Co": 12.8, "V": 11.0, "Te": 32.3}}, "structure": {"cell": {"a": 7.348, "b": 3.975, "c": 10.195, "beta": 116.22}, "sites": [["Co", "2e", -0.0037, 0.25, 0.3342], ["Co", "2e", 0.1109, 0.25, 0.0458], ["V", "2e", 0.9444, 0.25, 0.7834], ["Te", "2e", 0.179, 0.25, 0.6163], ["Te", "2e", 0.3345, 0.25, 0.3204], ["Te", "2e", 0.7562, 0.25, 0.049]], "relaxed_in": "r²SCAN+rVV10", "starting_structure": "a calculated one from the Alexandria database"}, "ground_state": {"method": "r²SCAN+rVV10", "program": "our DFT code", "energy_above_hull_meV_per_atom": 135, "magnetic_order": "antiferromagnetic", "kind_of_order_is_decided_in_this_method": false}, "notes_on_the_results": {"notes": ["The remaining notes are on the crystal's structure and ground state.", "The magnetic order is undecided, since the lowest states are too close to rank with confidence."]}, "run_times": {"this_property": ["Our DFT code, r²SCAN+rVV10 single point with Bader charges (24 atoms, 168 k-points, spin-polarised): 1.9 min on 16 vCPUs (AMD EPYC)."]}}